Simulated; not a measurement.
{"formula": "NbCo2B", "space_group": "P2_1/c", "property": "pair of antisites", "of": {"defect": "B and Co on each other's sites", "charge": 0}, "method": {"name": "r²SCAN supercell, relaxed in a fixed cell", "program": "dft", "known_error": "It wasn't checked against measurement; in our tests larger cells changed it by up to 0.52 eV, and may change it by more where the two atoms aren't neighbours or leave their sites."}, "notes": ["Two nearby atoms of unlike elements, from among B, Co and Nb, were exchanged in an antiferromagnetic supercell of 96 atoms that repeats every 9.0 Å, and all atoms were relaxed in the fixed cell.", "An element's sites are numbered in the order in which the structure lists them.", "The remaining notes are on the crystal's structure and ground state.", "r²SCAN puts the magnetic metals Cr, Fe and Co too low in energy beside many of their compounds, so one that has been made can seem unstable, most of all where that element is among its competing phases.", "r²SCAN can give a metal moments that are too large, or that the real one lacks, and can choose the wrong order."], "caution": "Some of these results are doubtful; see the notes after them.", "values": {"energy_to_exchange_two_nearby_atoms_eV": 2.81}, "structure": {"cell": {"a": 4.594, "b": 6.401, "c": 6.249, "beta": 110.29}, "sites": [["Nb", "4e", 0.1176, 0.2332, 0.0288], ["Co", "4e", 0.2845, 0.5565, 0.8466], ["Co", "4e", 0.3052, 0.5556, 0.3008], ["B", "4e", 0.4481, 0.7236, 0.6136]], "relaxed_in": "r²SCAN", "starting_structure": "a calculated one from the Materials Cloud three-dimensional crystals database, as copied in the data set Massive Atomic Diversity"}, "ground_state": {"method": "r²SCAN", "program": "dft", "energy_above_hull_meV_per_atom": 47, "magnetic_order": "antiferromagnetic"}, "notes_on_the_results": {"notes": ["Those differ slightly, which adds to the error of any difference between the runs, and can by itself fail a check.", "The cheapest pair that stays exchanged is B–Co1 (2.12 Å), whose exchange takes 2.81 eV.", "The mean distance to the atoms that were nearest to each site goes from 2.11 to 2.24 Å with Co on B's site (1 B and 4 Co, which end at 2.02 to 2.34 Å) and from 2.20 to 2.07 Å with B on Co1's site (2 Co and 1 B, which end at 1.85 to 2.34 Å).", "The exchanged atoms' moments: Co −1.3 μB, against −1.3 on its own site. Each is counted in a sphere whose size follows the atom's shortest bond, so part of a change can come from that. It has a net moment of 0.21 μB.", "A learned potential (PET-OMat) gave DFT its first guesses, and found no other low minimum by pushing the atoms around this pair, leaving aside any in which it goes back. Also relaxed: B–Co1 (2.14 Å), 0.08 eV higher; B–Co2 (2.08 Å), 0.09 eV higher; B–Co1 (2.10 Å), 0.11 eV higher; B–Co1 (2.15 Å), 0.12 eV higher; Co1–Nb (2.62 Å), 0.12 eV higher; Co1–Nb (2.60 Å), 0.13 eV higher; another Co1–Nb (2.60 Å), 0.16 eV higher; Co1–Nb (2.63 Å), 0.22 eV higher; Co1–Nb (2.68 Å), 0.23 eV higher; another B–Co2 (2.08 Å), 0.24 eV higher; B–Co2 (2.09 Å), 0.25 eV higher; another Co1–Nb (2.63 Å), 0.26 eV higher; and 22 more. Part of that comparison is only on the relaxation's coarser k-points. The calculation didn't finish for a second starting structure for B–Nb (3.98 Å), which might be lower. B–Nb (2.45 Å), another B–Nb (2.45 Å), B–Nb (2.44 Å), another B–Nb (2.44 Å), a third B–Nb (2.44 Å) and a fourth B–Nb (2.44 Å) don't count, since on relaxing one of the two atoms goes back to its own site. Further pairs were relaxed only with that potential, which puts another B–Nb (3.98 Å), B–Nb (3.97 Å), B–Nb (3.25 Å) and B–Nb (3.26 Å) higher, though it can misrank them."]}, "run_times": {"this_property": ["The learned potential PET-OMat, relaxations of a supercell with an antisite pair, 2 runs (96 atoms): 2.6 min (36 defect positions) and 2.6 min (8 defect positions) on 16 vCPUs (AMD EPYC).", "r²SCAN relaxation in a fixed cell, 50 runs (96 atoms, 18 k-points, spin-polarised): from 4.3 min (6 steps) to 27 min (23 steps) on 16 vCPUs, summing to 7.5 h.", "r²SCAN single point, 94 runs (spin-polarised): from 21 s (32 atoms, 54 k-points) to 6.6 min (96 atoms, 18 k-points) on 16 vCPUs, summing to 6.6 h.", "r²SCAN single point, 8 runs (96 atoms, 160 k-points, spin-polarised): 14 to 28 min each on 32 vCPUs (Intel Xeon), summing to 3.1 h.", "r²SCAN relaxation in a fixed cell (96 atoms, 18 k-points, spin-polarised, 10 steps): 2.6 h on 16 vCPUs (AMD EPYC).", "r²SCAN relaxation in a fixed cell (96 atoms, 18 k-points, spin-polarised, 8 steps): 6.8 h on 32 vCPUs (Intel Xeon).", "r²SCAN relaxation in a fixed cell, with its SCF unconverged, 3 runs (96 atoms, 18 k-points, spin-polarised): from 60 min to 4.4 h (12 steps) on 16 vCPUs (AMD EPYC), summing to 9.1 h.", "r²SCAN relaxation in a fixed cell, out of memory (96 atoms, 18 k-points, spin-polarised): 3 s on 32 vCPUs (AMD EPYC).", "Together these used 732 vCPU-hours.", "Its runs, timed or not, include those on the perfect crystal."]}}